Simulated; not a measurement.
{"formula": "Ba6AsSe2I3", "space_group": "C2/m", "property": "Bader charges", "method": {"name": "r²SCAN+rVV10, with Bader's analysis of the density", "program": "our DFT code", "known_error": "In our tests on over 100 crystals, our DFT code's and VASP's mean charges of an element differed by 0.01 e in the median, and by about 0.3 e at most, in perchlorates, where our DFT code's match a calculation with all the electrons."}, "notes": ["A Bader charge is not an oxidation state: in a salt it's usually smaller, and in an alloy it also counts how the atoms share the space.", "Our own script averages the atoms' charges, and gives any maximum of the density on a bond between two like atoms of a non-metal or metalloid to those atoms.", "Electrons between the atoms, as in an electride, count as an atom's unless the density has a maximum there.", "The values leave out spin–orbit coupling."], "structure": {"cell": {"a": 8.215, "b": 14.244, "c": 8.506, "beta": 108.78}, "sites": [["Ba", "4i", 0.2574, 0, 0.7843], ["Ba", "8j", 0.2361, 0.1646, 0.2148], ["As", "2a", 0, 0, 0], ["Se", "4g", 0, 0.3335, 0], ["I", "2d", 0, 0.5, 0.5], ["I", "4h", 0, 0.1676, 0.5]], "relaxed_in": "r²SCAN+rVV10", "starting_structure": "a calculated one from the Alexandria database"}, "values": {"mean_charges_e": {"Ba": 1.29, "As": -1.96, "Se": -1.53, "I": -0.91}, "mean_basin_volumes_Å3": {"Ba": 30.3, "As": 46.7, "Se": 43.1, "I": 52.2}}, "ground_state": {"method": "r²SCAN+rVV10", "program": "our DFT code", "energy_above_hull_meV_per_atom": 0, "magnetic_order": "none"}, "run_times": {"this_property": ["Our DFT code, r²SCAN+rVV10 single point with Bader charges (12 atoms, 192 k-points): 29 s on 16 vCPUs (AMD EPYC)."]}}